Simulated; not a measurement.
{"formula": "CaCo2SiP", "space_group": "I4mm", "property": "relaxed structure and formation energy", "method": {"name": "r²SCAN", "program": "dft", "known_error": "On magnetic metals in our tests, it missed measured formation enthalpies by 0.08 eV per atom and volumes by 2% on average. Its competing phases and elements may have used one too. Put on one zero, their energies agreed within 0.13 meV per atom in nine of ten, but about one magnetic run in fifty ended in another state."}, "notes": ["A learned potential took the relaxation's first steps, and DFT finished it. No distortion of lower symmetry was looked for, except any that an order of spins or orbitals brings, so the crystal may be unstable against one.", "The hull is built from a list of measured and predicted phases of these elements, in the same method. Most of those were relaxed by a learned potential and then loosely by DFT, which in a few left the potential's cell as it was.", "In our tests the cohesive energies of 22 transition metals missed by 0.4 eV per atom on average, and a compound carries its elements' errors in proportion.", "The states at the Fermi level are averaged over about 0.1 eV.", "Our list of phases has no other structure of this formula, so none was compared.", "r²SCAN puts the magnetic metals Cr, Fe and Co too low in energy beside many of their compounds, so one that has been made can seem unstable, most of all where that element is among its competing phases. In our tests, the formation energies of CoSb, Co₂P, Zr₂Co, HfCo₂, FeGe, FeSi and Cr₃Si lay about 0.1 to 0.2 eV per atom above measured ones, but those of Pt's alloys with Cr or Fe (CrPt₃, FePt, FePt₃ and Fe₃Pt) lay about as far below.", "r²SCAN can give a metal moments that are too large, or that the real one lacks, and can choose the wrong order."], "caution": "Some of these results are doubtful; see the notes after them.", "values": {"formation_energy_eV_per_atom": -0.719, "energy_above_hull_meV_per_atom": 21, "cohesive_energy_eV_per_atom": 4.64, "band_gap_eV": 0.0, "states_at_fermi_level_per_eV_per_atom": 0.47, "unenhanced_sommerfeld_coefficient_mJ_per_K2_per_mol_of_atoms": 1.11, "density_g_per_cm3": 5.04, "volume_Å3_per_atom": 14.3, "magnetic_order": "antiferromagnetic", "kind_of_order_is_decided_in_this_method": true, "net_moment_μB_per_formula_unit": 0.0, "dimensions_of_bonding": 3, "is_polar": true, "nearest_neighbours_Å": {"Co–P": 2.22, "Co–Si": 2.25, "Ca–P": 2.99}, "neighbours": {"Ca": "4 P at 2.99 Å and 4 Si at 3.01 Å [1 more P at 3.59 Å]", "Co": "2 P at 2.22 Å, 2 Si at 2.25 Å and 4 Co at 2.72 Å", "Si": "4 Co at 2.25 Å, 1 P at 2.56 Å and 4 Ca at 3.01 Å [1 more Ca at 3.55 Å]", "P": "4 Co at 2.22 Å, 1 Si at 2.56 Å and 4 Ca at 2.99 Å"}, "shortest_distances_of_other_pairs_Å": {"Ca–Co": 3.05, "Ca–Ca": 3.84, "Si–Si": 3.84}, "lowest_mixture_of_other_formulas": [{"formula": "CoSi", "space_group": "P2_13", "share_of_atoms": 0.3, "formation_energy_eV_per_atom": -0.479, "structure_is_from": "the Materials Project"}, {"formula": "Ca3P2", "space_group": "C2/m", "share_of_atoms": 0.25, "formation_energy_eV_per_atom": -1.334, "structure_is_from": "OQMD"}, {"formula": "CaCo2P2", "space_group": "I4/mmm", "share_of_atoms": 0.25, "formation_energy_eV_per_atom": -0.858, "structure_is_from": "the Materials Project"}, {"formula": "Co3Si", "space_group": "Fm-3m", "share_of_atoms": 0.2, "formation_energy_eV_per_atom": -0.24, "structure_is_by_analogy": true}], "energy_above_that_mixture_meV_per_atom": 21}, "structure": {"cell": {"a": 3.841, "c": 9.694}, "sites": [["Ca", "2a", 0, 0, 0], ["Co", "4b", 0, 0.5, 0.2443], ["Si", "2a", 0, 0, 0.3658], ["P", "2a", 0, 0, 0.6296]], "relaxed_in": "r²SCAN", "before_relaxation": {"source": "a calculated one from the Open Quantum Materials Database", "space_group": "I4mm", "cell": {"a": 3.836, "c": 9.737}, "sites": [["Ca", "2a", 0, 0, 0], ["Co", "4b", 0, 0.5, 0.2445], ["Si", "2a", 0, 0, 0.3692], ["P", "2a", 0, 0, 0.6262]]}}, "notes_on_the_results": {"notes": ["Through its 4 P, Ca shares edges with 4 Ca, and corners with 4 Ca (Ca–P–Ca 130°). That count leaves out Co and Si.", "The formation energy is relative to fcc Ca, ferromagnetic fcc Co (lower in r²SCAN than its usual form), diamond Si and black P (measured enthalpies usually start from red P or else from white P, which lies higher).", "In its magnetic order, a distortion strains the crystal by up to 0.9%, which is averaged out in the structure that is given."]}, "run_times": {"relaxation_and_ground_state": ["The learned potential PET-OMat, first guess at the structure, which DFT may not use (5 atoms): 8 s on 4 vCPUs (Intel Xeon).", "r²SCAN single point, 9 runs: from 6 s (5 atoms, 512 k-points, light settings) to 25 s (5 atoms, 1,200 k-points, spin-polarised) on 4 vCPUs (AMD EPYC), summing to 2.4 min.", "r²SCAN single point, 4 runs (spin-polarised): from 17 s (10 atoms, 600 k-points) to 21 s (10 atoms, 256 k-points, light settings) on 16 vCPUs (AMD EPYC), summing to 76 s.", "r²SCAN relaxation, 2 runs (5 atoms, 512 k-points, 6 steps): 13 s and 29 s (spin-polarised) on 4 vCPUs (AMD EPYC).", "r²SCAN relaxation, 3 runs (spin-polarised): from 15 s (10 atoms, 256 k-points, 5 steps) to 50 s (20 atoms, 324 k-points, 6 steps) on 16 vCPUs (AMD EPYC), summing to 90 s.", "r²SCAN single point (5 atoms, 512 k-points, spin-polarised, light settings): 67 s on 4 vCPUs (AMD EPYC).", "r²SCAN single point with band energies (10 atoms, 600 k-points, bands at 266 k-points, spin-polarised): 43 s on 16 vCPUs (AMD EPYC).", "Together these used 73 vCPU-minutes."]}}